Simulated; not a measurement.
{"formula": "Tl2BaUCl8", "space_group": "Pmmm", "property": "refractive index and optical absorption", "method": {"name": "r²SCAN+rVV10 by independent particles, moved to HSE06's gap, without excitons, local fields, phonons or spin–orbit coupling", "program": "dft", "known_error": "We have no test on magnets, and in our tests on 54 other crystals with direct gaps over 1.2 eV, it missed the refractive index measured below the gap by 3% on average."}, "notes": ["Spin–orbit coupling, which is left out, splits a partly filled f shell, and may change the gap and this spectrum markedly.", "The onsets share the error of HSE06's gap. We have no test on such magnets, and in our tests on four magnetic dioxides of actinides HSE06 missed the measured gap by 0.3 eV on average.", "The remaining notes are on the crystal's structure and ground state.", "A partly filled 5f shell has several states in r²SCAN, and a calculation can end in one that is up to 0.1 eV per atom above the lowest, with another gap and another ranking of the magnetic orders. In our tests against measurement, r²SCAN bound uranium's fluorides and chlorides too strongly, by 0.06 to 0.24 eV per atom, and most at its highest valences.", "The ground state's moments on uranium are the spins alone, without the orbital moments that spin–orbit coupling brings. The real moments on uranium, and their order, may be quite different, or they may vanish.", "r²SCAN puts the filled 5f levels of uranium too high and the empty ones too low, so the real gap may be much wider than r²SCAN's, as it was by 1.5 to 2 eV in our tests of three dioxides.", "With spin–orbit coupling a gap in r²SCAN+rVV10 is usually too narrow, so it needn't be nearer the real one than the gap without.", "r²SCAN+rVV10 can choose the wrong magnetic order, or give one to a crystal that really has none."], "caution": "Some of these results are doubtful; see the notes after them.", "values": {"refractive_index_at_long_wavelengths": 1.87, "electronic_permittivity": 3.49, "refractive_index_at_589_nm": 1.92, "refractive_index_at_589_nm_by_polarisation": {"along a": 1.9, "along b": 1.93, "along c": 1.92}, "birefringence_at_long_wavelengths": 0.032, "birefringence_at_589_nm": 0.03, "abbe_number": null, "onset_of_direct_absorption_at_1_per_μm_eV": 2.68, "onset_above_band_gap_eV": 0.11, "onset_of_direct_absorption_at_10_per_μm_eV": 5.22, "direct_absorption_at_589_nm_per_μm": 0, "efficiency_of_an_ideal_solar_cell_0.5_μm_thick_by_direct_absorption_percent": 5.2}, "structure": {"cell": {"a": 4.913, "b": 7.515, "c": 9.808}, "sites": [["Tl", "2q", 0, 0, 0.2506], ["Ba", "1f", 0.5, 0.5, 0], ["U", "1h", 0.5, 0.5, 0.5], ["Cl", "2m", 0, 0.2514, 0], ["Cl", "2n", 0, 0.2981, 0.5], ["Cl", "4v", 0.5, 0.2792, 0.2833]], "relaxed_in": "r²SCAN+rVV10", "starting_structure": "a calculated one from the Alexandria database"}, "ground_state": {"method": "r²SCAN+rVV10", "program": "dft", "energy_above_hull_meV_per_atom": 50, "magnetic_order": "ferromagnetic", "kind_of_order_is_decided_in_this_method": false}, "notes_on_the_results": {"notes": ["Every transition is moved up by 1.71 eV, which makes the least direct gap 2.57 eV, as in HSE06. That is also its band gap.", "The transition across r²SCAN+rVV10's least direct gap, at Γ, is forbidden or nearly so: its Kane energy 2|p|²/m is under 0.01 eV. No transition at that point up to 3.0 eV higher has a mean Kane energy of 1 eV.", "Some polarisation reaches 1 per μm at 2.64 eV, and each has done so by 3.29 eV. But they don't all reach it at once until 3.47 eV. By axis, it is first reached at 2.64 eV along a, 2.71 eV along b and 3.29 eV along c.", "Up to 10 eV, the mean ε₂, smoothed by 0.1 eV, has peaks of 0.80 at 4.3 eV, 1.5 at 5.5 eV and 5.6 at 8.2 eV.", "The mean index rises by 0.0522 from 656 to 486 nm, for an Abbe number of 17.5, which doesn't count, since the crystal absorbs at or near those wavelengths.", "Sunlight (AM1.5G) offers 5.4 mA/cm² above the band gap of 2.57 eV, of which a film 500 nm thick on a mirror, with no reflection at its front, absorbs 2.5. With only the radiative loss of a perfect absorber with that gap, a film's efficiency would be 5.2%. That is as uncertain as the absorption near the edge.", "The shift exceeds the gap that it corrects, so the strength of the absorption near the edge is uncertain. Where that absorption is strong, the index is uncertain too, even at long wavelengths. In a magnet one shift for all transitions is crude, and those within an ion's own shell, which colour many such crystals, are missing. With Tl and uranium, spin–orbit coupling could lower the edge by anything from almost nothing to about 1.2 eV, and no value from this spectrum is corrected for that. If p, d or f levels of Tl and uranium form a band edge, spin–orbit coupling mixes them, which can brighten a weak or forbidden transition, though not one that parity forbids, and can shrink the spread between polarisations. r²SCAN+rVV10 misplaces the f levels of uranium, so the transitions from or to them are unreliable.", "The remaining notes are on the crystal's structure and ground state.", "The crystal's relaxation began in space group P2/m with 12 atoms in the primitive cell, and ended within 0.03 Å of the higher symmetry of space group Pmmm.", "The crystal's strongest bonds, judged by their lengths, formed layers before its relaxation, and now form a three-dimensional network.", "The magnetic order is undecided, since the lowest states are too close to rank with confidence."]}, "run_times": {"this_property": ["HSE06 single point with band energies, 2 runs (12 atoms, 24 k-points, bands at 4 k-points, spin-polarised): 5.8 to 5.9 min each on 16 vCPUs (Intel Xeon).", "PBEsol+U single point, 2 runs (12 atoms, 12 k-points, spin-polarised): 25 to 34 s each on 4 vCPUs (Intel Xeon).", "PBEsol+U search for the lowest filling of the orbitals (12 atoms, 12 k-points, spin-polarised, light settings): 85 s on 4 vCPUs (Intel Xeon).", "r²SCAN+rVV10 single point with independent-particle optics, 2 runs (12 atoms, 120 k-points, spin-polarised): 2.5 min (1 k-point for the optics, 37 empty bands) and 21 min (81 empty bands, k·p interpolation between the k-points) on 16 vCPUs (Intel Xeon).", "Together these used 9.5 vCPU-hours."]}}